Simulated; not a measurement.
{"formula": "Cs2Sr(TeO3)2", "space_group": "R-3m", "property": "spin–orbit splittings at the band edges", "method": {"name": "r²SCAN with spin–orbit coupling", "program": "dft", "known_error": "In our tests on 11 semiconductors with no atom heavier than tellurium, r²SCAN's split-off energies were typically 5% under the measured ones (in Carrier and Wei, arXiv:cond-mat/0403409), while its gaps are usually too narrow, and its spin splittings have had only one test against measurement (Sakano et al., arXiv:1205.3005)."}, "notes": ["The bands, and so the gap, were made self-consistent with spin–orbit coupling, with no atom moved.", "The crystal has an inversion, which with time reversal keeps every level twofold, so no band's spins are split.", "Coordinates of k are in the reciprocal axes of the conventional cell.", "The remaining notes are on the crystal's structure and ground state.", "The gap in r²SCAN is typically 20 to 30% too narrow, by our tests."], "values": {"r²SCAN_gap_without_the_coupling_eV": 4.03, "r²SCAN_gap_with_the_coupling_eV": 4.02, "valence_top_at": "zone-boundary point k = (0, 0, 1.5)", "conduction_bottom_at": "near k = (0.28, 0.28, 0)", "valence_spin_splitting_meV": 0, "valence_spin_splitting_coefficient_α_eV_Å": 0, "conduction_spin_splitting_meV": 0, "conduction_spin_splitting_coefficient_α_eV_Å": 0}, "structure": {"cell": {"a": 6.303, "c": 21.24}, "sites": [["Cs", "6c", 0, 0, 0.192], ["Sr", "3a", 0, 0, 0], ["Te", "6c", 0, 0, 0.3724], ["O", "18h", 0.1545, 0.8455, 0.5903]], "relaxed_in": "r²SCAN", "starting_structure": "a calculated one, made by putting other elements into a structure from the Materials Project or the Crystallography Open Database and relaxing it with the learned potential PET-OMat"}, "ground_state": {"method": "r²SCAN", "program": "dft", "energy_above_hull_meV_per_atom": 8, "magnetic_order": "none"}, "notes_on_the_results": {"notes": ["Without the coupling, neither edge is a threefold level that lies clear of the other bands, so no split-off energy is given."]}, "run_times": {"this_property": ["r²SCAN+SOC single point with band energies (11 atoms, 50 k-points, with a search for the band edges over many further k-points): 16 s on 16 vCPUs (Intel Xeon)."]}}